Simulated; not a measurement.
{"formula": "Hg2As3Br", "space_group": "C2/c", "property": "Seebeck coefficient against doping and temperature", "of": {"carriers": "holes"}, "method": {"name": "Boltzmann equation at a constant relaxation time, on HSE06's bands with spin–orbit coupling, as our own script fitted them to its levels and r²SCAN's", "program": "The DFT code and BoltzTraP2 26.3.1", "known_error": "In our only tests with gaps over 1 eV in r²SCAN, on three oxides and TiCoSb, whose gaps reach 2.2 eV, it fell short of all 14 measured coefficients, typically by a third. Our checks add no k-points between the lines that a note describes, so a value can occasionally be off by several times what they show, above all where many bands cross near an edge, as in a supercell."}, "notes": ["Each mass is that of one parabolic band with as many holes and the same conductivity or Seebeck coefficient.", "The values without an axis are for grains of all orientations side by side. In so low a symmetry the axes are the conductivity's principal ones, which are found anew at each doping and temperature.", "While one sign of carrier conducts, the coefficient depends on how the relaxation time changes with energy, and not on its length. The second set of values has scattering in proportion to the density of states, which in doped crystals missed measurements by more, nearly always falling short, and sometimes had the wrong sign.", "Doping only moves the Fermi level in the static crystal's bands, which is crude at 10²¹ per cm³. Phonon drag and polarons are left out, and whether the crystal can be so doped or so heated isn't calculated.", "The remaining notes are on the crystal's structure and ground state.", "Without spin–orbit coupling, a narrow gap in r²SCAN+rVV10 of a compound of Sb, Te, Hg or Tl can be too wide as well as too narrow."], "caution": "Some of these results are doubtful; see the notes after them.", "values": {"net_doping_per_cm3": [1e+18, 1e+19, 1e+20, 1e+21], "seebeck_coefficient_microvolt_per_K": {"300 K": [523, 327, 148, 72], "600 K": [640, 442, 255, 117], "900 K": [708, 511, 317, 145]}, "seebeck_coefficient_with_scattering_by_density_of_states_microvolt_per_K": {"300 K": [473, 277, 99, 5], "600 K": [559, 362, 171, 42], "900 K": [619, 424, 230, 76]}, "seebeck_coefficient_by_axis_microvolt_per_K": {"best conducting": {"300 K": [null, null, 134, 83], "600 K": [618, 421, 234, 131], "900 K": [695, 498, 307, 159]}, "second": {"300 K": [null, null, 163, 64], "600 K": [665, 468, 280, 109], "900 K": [726, 529, 333, 139]}, "third": {"300 K": [535, 338, 159, 68], "600 K": [647, 449, 259, 108], "900 K": [704, 508, 312, 133]}}, "conductivity_over_relaxation_time_1e18_per_ohm_m_s": {"300 K": [0.043, 0.43, 4.1, 30], "600 K": [0.037, 0.36, 3.5, 28], "900 K": [0.031, 0.31, 3.0, 26]}, "conductivity_over_relaxation_time_by_axis_1e18_per_ohm_m_s": {"best conducting": {"300 K": [null, null, 5.9, 34], "600 K": [0.049, 0.49, 4.5, 32], "900 K": [0.038, 0.38, 3.6, 30]}, "second": {"300 K": [null, null, 3.3, 31], "600 K": [0.033, 0.33, 3.3, 30], "900 K": [0.031, 0.31, 3.1, 27]}, "third": {"300 K": [0.03, 0.3, 3.0, 25], "600 K": [0.028, 0.28, 2.7, 23], "900 K": [0.024, 0.24, 2.3, 19]}}, "undoped_seebeck_coefficient_microvolt_per_K": {"900 K": -327}, "undoped_seebeck_coefficient_with_scattering_by_density_of_states_microvolt_per_K": {"900 K": -655}, "undoped_seebeck_coefficient_by_axis_microvolt_per_K": {"best conducting": {"900 K": -366}, "second": {"900 K": -435}, "third": {"900 K": -130}}, "undoped_conductivity_over_relaxation_time_1e18_per_ohm_m_s": {"900 K": 0.0013}, "undoped_conductivity_over_relaxation_time_by_axis_1e18_per_ohm_m_s": {"best conducting": {"900 K": 0.0017}, "second": {"900 K": 0.0012}, "third": {"900 K": 0.001}}, "undoped_carriers_of_each_sign_per_cm3": {"900 K": 1.4e+16}, "fermi_level_below_the_valence_band_top_eV": {"300 K": [-0.09, -0.03, 0.05, 0.2], "600 K": [-0.25, -0.13, 0.0, 0.18], "900 K": [-0.44, -0.26, -0.07, 0.15]}, "conductivity_mass_in_electron_masses": {"300 K": [0.65, 0.66, 0.69, 0.93], "600 K": [0.77, 0.77, 0.8, 0.99], "900 K": [0.91, 0.91, 0.94, 1.1]}, "seebeck_mass_in_electron_masses": {"300 K": [1.3, 1.3, 1.3, 2.5], "600 K": [1.6, 1.6, 1.6, 2.2], "900 K": [1.8, 1.8, 1.8, 1.9]}, "highest_power_factor_over_relaxation_time_1e10_W_per_m_K2_s": {"300 K": 16, "600 K": 39, "900 K": 55}, "doping_at_that_power_factor_per_cm3": {"300 K": 1e+21, "600 K": 9e+20, "900 K": 8e+20}, "seebeck_coefficient_at_that_power_factor_microvolt_per_K": {"300 K": 72, "600 K": 121, "900 K": 158}, "with_a_coefficient_of_at_least_100_microvolt_per_K": {"highest_power_factor_over_relaxation_time_1e10_W_per_m_K2_s": {"300 K": 9.3}, "doping_at_that_power_factor_per_cm3": {"300 K": 2e+20}, "seebeck_coefficient_at_that_power_factor_microvolt_per_K": {"300 K": 101}}, "gap_of_these_bands_eV": 1.45}, "structure": {"cell": {"a": 8.121, "b": 9.32, "c": 8.171, "beta": 99.25}, "sites": [["Hg", "8f", 0.2213, 0.1321, 0.1538], ["As", "4e", 0, 0.295, 0.25], ["As", "8f", 0.1292, 0.4387, 0.4855], ["Br", "4e", 0, 0.8653, 0.25]], "relaxed_in": "r²SCAN+rVV10", "starting_structure": "a calculated one from the Materials Project"}, "ground_state": {"method": "r²SCAN+rVV10", "program": "dft", "energy_above_hull_meV_per_atom": 0, "magnetic_order": "none"}, "notes_on_the_results": {"notes": ["The bands are r²SCAN's, corrected by a fit to HSE06's own levels at 37 k-points. Near the edges the fit misses a point that is left out of it by about 5 meV, on average.", "The bands have a gap of 1.45 eV, against a gap of 1.18 eV in r²SCAN with spin–orbit coupling.", "Within 0.3 eV of their top, the valence bands have maxima at a point near k = (0.9, 0, −0.31) (2 valleys), at the zone-boundary point k = (0.5, 0.5, 0) (2 valleys, 0.16 eV lower) and at Γ (one valley, 0.20 eV lower). Here k is in the reciprocal axes of the conventional cell. Valleys with a barrier of under 15 meV between them count as one. Where two bands cross, the interpolation can make the crossing look like a valley.", "The sums count the calculated bands' states within 1.2 eV of the band edges, with BoltzTraP2's limit on the Fermi function's argument (fd._FD_XMAX) set to 60. For the second set, our script finds the mean squared velocity at each energy in bins of 0.005 meV, on up to eight randomly shifted k-meshes.", "BoltzTraP2 interpolated the bands from 1,444 k-points that symmetry leaves distinct, and misses further points near the edges by about 1 meV. The crystal's lattice planes lie up to 8.1 Å apart, so each k-point near a band edge was put on a line of 12 across the zone, at right angles to those planes. As a check, the sums were repeated with lines of half as many, and with a Fourier series that is smoother from one line to the next, each time with other random shifts. That changes the given tables of Seebeck coefficients and conductivities by 5% or less, with a coefficient's size taken as at least 86 μV/K and at most 500. Any that it changes by over 5%, or doesn't give, is null, as is an axis's coefficient wherever its conductivity is. So is any mass or power factor that rests on one, or itself changes by over 10%, or whose best doping isn't settled.", "The undoped values hang on the gap, and the coefficient above all on the assumption that electrons and holes have the same relaxation time. At 900 K they hold only for a perfect crystal, since a real one's defects can outnumber so few carriers. At 300 and 600 K so few carriers cross the gap that they aren't given.", "The highest power factor is sought among the dopings of 10¹⁷ to 10²¹ per cm³ that give the coefficient the carriers' own sign, and leave the Fermi level within 0.5 eV of the gap. At 300 K it is still rising at one of those limits. At 300 K its coefficient is under 100 μV/K in size, so the carriers' own conduction of heat would leave a poor thermoelectric.", "The remaining notes are on the crystal's structure and ground state.", "Learned potentials relaxed some other structures of this formula and put them higher, and DFT didn't calculate them, so one may still be lower."]}, "run_times": {"this_property": ["r²SCAN single point, 2 runs (12 atoms): 11 s (32 k-points) and 27 s (147 k-points) on 4 vCPUs (AMD EPYC).", "r²SCAN single point with band energies, 3 runs (12 atoms, 32 k-points): from 8 s (bands at 55 k-points) to 11 s (bands at 72 k-points) on 16 vCPUs (AMD EPYC), summing to 28 s.", "r²SCAN+SOC single point with band energies, 11 runs (12 atoms, 32 k-points): from 8 s (bands at 4 k-points) to 57 s (bands at 67 k-points) on 16 vCPUs, summing to 5.9 min.", "Gaussian-process model of a hybrid's correction to the bands, 3 runs: 1 to 2 s each on 4 vCPUs (AMD EPYC), summing to 5 s.", "HSE06+SOC single point with band energies, 4 runs (12 atoms, 16 k-points, light settings): from 89 s (bands at 6 k-points) to 4.0 min (bands at 9 k-points) on 32 vCPUs (Intel Xeon), summing to 9.1 min.", "r²SCAN+SOC single point with band energies, 12 runs (12 atoms, 32 k-points): from 33 s (bands at 80 k-points) to 2.9 min (bands at 79 k-points) on 16 vCPUs (Intel Xeon), summing to 17 min.", "BoltzTraP2, band interpolation and Boltzmann transport, 3 runs (12 atoms, 9 bands): from 18 s (1,444 irreducible k-points) to 20 s (1,150 irreducible k-points) on 4 vCPUs (AMD EPYC), summing to 56 s.", "BoltzTraP2, band interpolation and search for valleys (12 atoms, 9 bands, 497 irreducible k-points): 6 s on 4 vCPUs (AMD EPYC).", "Together these used 11 vCPU-hours."]}}